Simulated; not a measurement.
{"material": "amorphous Hf₀.₉In₀.₁O₁.₉₅ on GaN", "family": "amorphous insulators on GaN and silicon carbide", "design": {"channel": "GaN", "host": "Hf", "guest": "In", "share": 0.1, "nitrogen": 0}, "what": "one cell of amorphous Hf₀.₉In₀.₁O₁.₉₅", "formula": "Hf32In4O70", "method": "Quenched from the melt with the learned potential PET-MAD, which also gave the vibrations, and relaxed with its cell in r²SCAN (our DFT code). The gap with vibrations is from one snapshot, so its difference from the gap at rest is noisy. A gap is at Γ. It passes over one filled level for every 20 anions, and up to as many empty ones that are spread over fewer than ten atoms. The optical permittivity is from r²SCAN in VASP.", "check_against_measurements": {"summary": "Barriers for holes were compared with 18 photoemission values from three groups, mostly of simple oxides on GaN. A change of insulator within one group's values was 0.63 eV off, against 1.03 eV for predicting no change, but among the metal oxides alone it was hardly better than predicting no change. Barriers for electrons failed the same check (1.6 eV off, no better than no change), and oxynitrides, the interface's own dipole and the other properties are unchecked.", "properties": {"barrier for holes": {"bar": "missed, with an error in a change of 0.63 eV, where 0.5 was allowed and predicting no change gives 1.03", "least_change_taken_as_resolved": "0.65 eV"}}, "failed": {"barrier for electrons": "an error in a change of 1.63 eV, against a bar of 0.50 and 1.60 for predicting no change"}}, "known_limit": "Against 12 measured cases on GaN and SiC, ten of this method's conduction edges were within about 0.8 eV, as often high as low. MgO's was about 3 eV too low, and that of an oxide of Al and Ti 1.5 eV too high. So a change in the barrier for electrons between insulators was no better than predicting none.", "caveats": ["By our own rule, a cell is partly crystallised if its cations' strongest Bragg peak is over half a perfect crystal's. Glassy ones have 0.15 to 0.4 of it, and some lie between.", "The hybrid's gaps of these glasses can miss those of real films by about 2 eV either way. Silica's is 9.9 eV against a measured 8.9 (Afanas'ev and Stesmans, 2000), and MgO's barriers on GaN are 2.3 eV for holes and 0.1 for electrons, against a measured 1.2 and 2.8 (Supardan and colleagues, 2019)."], "quench_ps": 13.8, "partly_crystallised": false, "density_g_cm3": 8.58, "optical_permittivity_zz": 4.059, "gap_ev": {"r2scan": 4.125, "hse06": 5.188, "dielectric_dependent_pbe0": 5.904, "dielectric_dependent_pbe0_with_vibrations": 5.729}, "cations": {"Hf": {"anions_around": 6.438, "median_bond_angstrom": 2.107}, "In": {"anions_around": 5.25, "median_bond_angstrom": 2.116}}, "largest_force_left_ev_angstrom": 0.06, "structure_from_learned_potential": {"lattice_angstrom": [[11.228, 0.0, 0.0], [0.0, 11.228, 0.0], [0.0, 0.0, 11.228]], "sites_fractional": [["O", 0.4206, 0.6567, 0.6592], ["In", 0.9055, 0.9683, 0.5918], ["O", 0.8428, 0.6283, 0.6758], ["O", 0.4292, 0.7535, 0.0668], ["Hf", 0.264, 0.5725, 0.7005], ["Hf", 0.5444, 0.6527, 0.787], ["Hf", 0.0339, 0.2936, 0.6454], ["Hf", 0.608, 0.2004, 0.8361], ["Hf", 0.8136, 0.0071, 0.9082], ["Hf", 0.7683, 0.4672, 0.7144], ["O", 0.7214, 0.0166, 0.0744], ["O", 0.3074, 0.5689, 0.4856], ["O", 0.9522, 0.0913, 0.9782], ["O", 0.9106, 0.7935, 0.5341], ["O", 0.7431, 0.8363, 0.9412], ["O", 0.4305, 0.9812, 0.0175], ["O", 0.2916, 0.2656, 0.9738], ["Hf", 0.9409, 0.2849, 0.9555], ["O", 0.5717, 0.2103, 0.0177], ["O", 0.0452, 0.6574, 0.1648], ["O", 0.2059, 0.2012, 0.6792], ["O", 0.7905, 0.1831, 0.8587], ["O", 0.7807, 0.7834, 0.3487], ["Hf", 0.0921, 0.6048, 0.9813], ["O", 0.6279, 0.0175, 0.8581], ["O", 0.8816, 0.3811, 0.6136], ["O", 0.6192, 0.5846, 0.098], ["O", 0.6358, 0.3181, 0.2613], ["O", 0.1509, 0.82, 0.347], ["O", 0.0763, 0.249, 0.0831], ["O", 0.7475, 0.5705, 0.4375], ["O", 0.0947, 0.2795, 0.4654], ["Hf", 0.1045, 0.8281, 0.1801], ["Hf", 0.8361, 0.7211, 0.8341], ["Hf", 0.7046, 0.1909, 0.1484], ["O", 0.414, 0.9365, 0.656], ["O", 0.457, 0.5474, 0.9002], ["O", 0.597, 0.126, 0.6521], ["O", 0.4057, 0.411, 0.1577], ["Hf", 0.266, 0.3147, 0.8038], ["O", 0.8675, 0.1394, 0.2189], ["Hf", 0.4907, 0.5832, 0.5022], ["O", 0.5776, 0.726, 0.4445], ["O", 0.2615, 0.7219, 0.8201], ["O", 0.9082, 0.9043, 0.7814], ["O", 0.6268, 0.3446, 0.7228], ["O", 0.3536, 0.2018, 0.2373], ["Hf", 0.7731, 0.5126, 0.0258], ["Hf", 0.5834, 0.8772, 0.0216], ["O", 0.3217, 0.3366, 0.4302], ["In", 0.3976, 0.1507, 0.0657], ["Hf", 0.4349, 0.5719, 0.0697], ["Hf", 0.0368, 0.087, 0.1381], ["O", 0.5175, 0.544, 0.3141], ["O", 0.5059, 0.1951, 0.4505], ["Hf", 0.1791, 0.4543, 0.4475], ["Hf", 0.0704, 0.7442, 0.4793], ["O", 0.6434, 0.8201, 0.1805], ["Hf", 0.9349, 0.1876, 0.3974], ["O", 0.8839, 0.644, 0.9936], ["O", 0.6742, 0.7805, 0.7143], ["Hf", 0.9863, 0.5066, 0.239], ["In", 0.2194, 0.3742, 0.1067], ["O", 0.0971, 0.9164, 0.6057], ["O", 0.9072, 0.3611, 0.3343], ["O", 0.1435, 0.4163, 0.27], ["Hf", 0.4648, 0.3514, 0.316], ["Hf", 0.7832, 0.9359, 0.2541], ["O", 0.3685, 0.4126, 0.6799], ["O", 0.1668, 0.7755, 0.0163], ["Hf", 0.3181, 0.8461, 0.9437], ["O", 0.7007, 0.5885, 0.8647], ["O", 0.2486, 0.555, 0.0642], ["Hf", 0.1151, 0.8201, 0.7587], ["Hf", 0.74, 0.724, 0.542], ["O", 0.6244, 0.5725, 0.636], ["Hf", 0.4896, 0.2873, 0.6113], ["Hf", 0.6549, 0.0953, 0.4651], ["Hf", 0.574, 0.9376, 0.7031], ["O", 0.7584, 0.2384, 0.4583], ["O", 0.0191, 0.6932, 0.8346], ["O", 0.7935, 0.3262, 0.07], ["O", 0.4984, 0.8168, 0.8599], ["Hf", 0.6621, 0.6609, 0.2749], ["O", 0.0032, 0.457, 0.057], ["O", 0.1516, 0.6952, 0.6264], ["Hf", 0.2356, 0.1794, 0.376], ["O", 0.4314, 0.2193, 0.7836], ["O", 0.1792, 0.9836, 0.1202], ["O", 0.0605, 0.2923, 0.8242], ["O", 0.1373, 0.4461, 0.6222], ["Hf", 0.7421, 0.4039, 0.3829], ["O", 0.6926, 0.9365, 0.5585], ["O", 0.5566, 0.4082, 0.4839], ["O", 0.8005, 0.5349, 0.2201], ["O", 0.2176, 0.9513, 0.8292], ["O", 0.2846, 0.0564, 0.4716], ["O", 0.0796, 0.1131, 0.313], ["O", 0.8454, 0.0213, 0.412], ["In", 0.2567, 0.0259, 0.6477], ["O", 0.9542, 0.1427, 0.5814], ["O", 0.8469, 0.4224, 0.8708], ["O", 0.9487, 0.9142, 0.1742], ["O", 0.0451, 0.5814, 0.4049], ["O", 0.1987, 0.4863, 0.848], ["O", 0.6478, 0.0624, 0.2873]]}, "structure_after_r2scan": {"lattice_angstrom": [[10.991, 0.014, 0.12], [0.014, 11.357, 0.019], [0.12, 0.019, 11.306]], "sites_fractional": [["O", 0.418, 0.6547, 0.6597], ["In", 0.9047, 0.9666, 0.5861], ["O", 0.8468, 0.6261, 0.6755], ["O", 0.4248, 0.7566, 0.0645], ["Hf", 0.2585, 0.5716, 0.7048], ["Hf", 0.5423, 0.6552, 0.7851], ["Hf", 0.0338, 0.2891, 0.6436], ["Hf", 0.61, 0.198, 0.8367], ["Hf", 0.8174, 0.0055, 0.9095], ["Hf", 0.77, 0.4664, 0.7173], ["O", 0.7217, 0.0141, 0.0757], ["O", 0.3071, 0.568, 0.4836], ["O", 0.956, 0.0894, 0.9792], ["O", 0.9143, 0.7928, 0.5298], ["O", 0.744, 0.836, 0.9412], ["O", 0.4306, 0.9823, 0.0131], ["O", 0.2937, 0.2721, 0.9754], ["Hf", 0.9397, 0.2816, 0.9553], ["O", 0.5703, 0.2066, 0.0178], ["O", 0.0392, 0.6626, 0.1676], ["O", 0.2147, 0.2039, 0.6726], ["O", 0.796, 0.1817, 0.8611], ["O", 0.7837, 0.782, 0.3463], ["Hf", 0.0857, 0.6082, 0.9824], ["O", 0.6328, 0.0176, 0.8575], ["O", 0.8801, 0.3772, 0.6137], ["O", 0.6166, 0.5893, 0.0976], ["O", 0.6346, 0.3133, 0.2629], ["O", 0.1586, 0.8171, 0.342], ["O", 0.0755, 0.2499, 0.0806], ["O", 0.7554, 0.5682, 0.4387], ["O", 0.0937, 0.2801, 0.4649], ["Hf", 0.1066, 0.8285, 0.179], ["Hf", 0.8343, 0.7194, 0.8328], ["Hf", 0.7019, 0.188, 0.1495], ["O", 0.4175, 0.9389, 0.6536], ["O", 0.4524, 0.5513, 0.8987], ["O", 0.6012, 0.1258, 0.6559], ["O", 0.4039, 0.4209, 0.1595], ["Hf", 0.2628, 0.3149, 0.8058], ["O", 0.8676, 0.1411, 0.2175], ["Hf", 0.4922, 0.5785, 0.5063], ["O", 0.5793, 0.7203, 0.4464], ["O", 0.2602, 0.7239, 0.8202], ["O", 0.9122, 0.9026, 0.7795], ["O", 0.6295, 0.3426, 0.7267], ["O", 0.3579, 0.206, 0.2365], ["Hf", 0.7734, 0.5108, 0.0271], ["Hf", 0.5819, 0.8754, 0.024], ["O", 0.3209, 0.3388, 0.4293], ["In", 0.3911, 0.1481, 0.0649], ["Hf", 0.4307, 0.5775, 0.0658], ["Hf", 0.0407, 0.0879, 0.1369], ["O", 0.527, 0.5375, 0.32], ["O", 0.4995, 0.1923, 0.4602], ["Hf", 0.1761, 0.4555, 0.4491], ["Hf", 0.0792, 0.7447, 0.4781], ["O", 0.6415, 0.8195, 0.1823], ["Hf", 0.9343, 0.1898, 0.3948], ["O", 0.8824, 0.6436, 0.9936], ["O", 0.6763, 0.7781, 0.7122], ["Hf", 0.9848, 0.5117, 0.2434], ["In", 0.2154, 0.3794, 0.1063], ["O", 0.0999, 0.9137, 0.6008], ["O", 0.9067, 0.3626, 0.3354], ["O", 0.1434, 0.4209, 0.2713], ["Hf", 0.4625, 0.3568, 0.3121], ["Hf", 0.781, 0.9352, 0.255], ["O", 0.3681, 0.4136, 0.6834], ["O", 0.1607, 0.7775, 0.0135], ["Hf", 0.314, 0.8502, 0.9405], ["O", 0.6993, 0.5879, 0.8652], ["O", 0.2432, 0.5594, 0.0653], ["Hf", 0.1126, 0.8216, 0.7555], ["Hf", 0.7448, 0.7178, 0.5405], ["O", 0.6255, 0.5695, 0.6382], ["Hf", 0.4895, 0.286, 0.6163], ["Hf", 0.6515, 0.0945, 0.4673], ["Hf", 0.5774, 0.9373, 0.7062], ["O", 0.7553, 0.2366, 0.4565], ["O", 0.0189, 0.6928, 0.8331], ["O", 0.7899, 0.3246, 0.069], ["O", 0.4988, 0.819, 0.8586], ["Hf", 0.6637, 0.6619, 0.2751], ["O", 0.9992, 0.4599, 0.0629], ["O", 0.1509, 0.6942, 0.6275], ["Hf", 0.2401, 0.1802, 0.379], ["O", 0.4306, 0.2193, 0.7873], ["O", 0.1858, 0.9833, 0.1143], ["O", 0.0627, 0.2872, 0.8214], ["O", 0.1351, 0.4437, 0.6241], ["Hf", 0.7369, 0.4037, 0.3851], ["O", 0.6956, 0.9373, 0.5602], ["O", 0.5589, 0.4047, 0.4879], ["O", 0.7963, 0.5333, 0.2194], ["O", 0.2146, 0.9524, 0.8252], ["O", 0.2805, 0.0501, 0.4666], ["O", 0.0849, 0.1203, 0.3076], ["O", 0.8473, 0.0217, 0.4085], ["In", 0.257, 0.0273, 0.6438], ["O", 0.9548, 0.1401, 0.5778], ["O", 0.8499, 0.4222, 0.8717], ["O", 0.951, 0.9181, 0.1756], ["O", 0.0454, 0.5844, 0.4071], ["O", 0.192, 0.4866, 0.8516], ["O", 0.6444, 0.0612, 0.2903]]}, "run_times": ["r²SCAN and HSE06 on the channel's crystal in our DFT code (4 atoms): 11 s on 16 vCPUs (Intel Xeon).", "melt, quench and vibrations of the glass with PET-MAD, 6 runs (106 atoms): 1,585 to 1,782 s each on 4 vCPUs (AMD EPYC, Intel Xeon).", "r²SCAN relaxation of the glass in our DFT code, 6 runs (106 atoms): 212 to 595 s each on 16 vCPUs (AMD EPYC).", "levels of the glass in our DFT code, once with HSE06 and twice with dielectric-dependent PBE0, 6 runs (106 atoms): 540 to 1,050 s each on 16 vCPUs (AMD EPYC).", "melt and quench of the insulator on the channel with PET-MAD, 10 runs (283 atoms): 709 to 3,453 s each on 16 vCPUs (AMD EPYC, Intel Xeon).", "r²SCAN relaxation of the stack in our DFT code, 10 runs (373 atoms): 553 to 808 s each on 16 vCPUs (AMD EPYC, Intel Xeon)."]}